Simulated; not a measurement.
{"material": "amorphous B₀.₆Y₀.₄O₀.₉₁N₀.₃₉ on 4H-SiC", "family": "amorphous insulators on GaN and silicon carbide", "design": {"channel": "4H-SiC", "host": "B", "guest": "Y", "share": 0.4, "nitrogen": 0.3}, "what": "one periodic stack of amorphous B₀.₆Y₀.₄O₀.₉₁N₀.₃₉ and 4H-SiC(0001), with two interfaces", "formula": "Y20B30C120H24N22O54Si120", "method": "Quenched from the melt with the learned potential PET-MAD, and partly relaxed in r²SCAN with the channel's inner planes held. The barriers use this stack's line-up, HSE06 edges for the channel, and dielectric-dependent PBE0 edges for the vibrating glass. The channel is two mirrored halves, whose backs are capped with hydrogen and face each other across a gap.", "check_against_measurements": {"summary": "Barriers for holes were compared with 18 photoemission values from three groups, mostly of simple oxides on GaN. A change of insulator within one group's values was 0.63 eV off, against 1.03 eV for predicting no change, but among the metal oxides alone it was hardly better than predicting no change. Barriers for electrons failed the same check (1.6 eV off, no better than no change), and oxynitrides, the interface's own dipole and the other properties are unchecked.", "properties": {"barrier for holes": {"bar": "missed, with an error in a change of 0.63 eV, where 0.5 was allowed and predicting no change gives 1.03", "least_change_taken_as_resolved": "0.65 eV"}}, "failed": {"barrier for electrons": "an error in a change of 1.63 eV, against a bar of 0.50 and 1.60 for predicting no change"}}, "known_limit": "Against 12 measured cases on GaN and SiC, ten of this method's conduction edges were within about 0.8 eV, as often high as low. MgO's was about 3 eV too low, and that of an oxide of Al and Ti 1.5 eV too high. So a change in the barrier for electrons between insulators was no better than predicting none.", "caveats": ["By our own rule, a cell is partly crystallised if its cations' strongest Bragg peak is over half a perfect crystal's. Glassy ones have 0.15 to 0.4 of it, and some lie between.", "The hybrid's gaps of these glasses can miss those of real films by about 2 eV either way. Silica's is 9.9 eV against a measured 8.9 (Afanas'ev and Stesmans, 2000), and MgO's barriers on GaN are 2.3 eV for holes and 0.1 for electrons, against a measured 1.2 and 2.8 (Supardan and colleagues, 2019)."], "quench_ps": 13.8, "partly_crystallised": false, "strongest_bragg_peak_of_the_cations": 0.16, "barriers_ev": {"electrons": 1.022, "holes": 1.45}, "r2scan_gap_at_one_k_point_ev": 3.081, "largest_force_left_ev_angstrom": 0.118, "structure_from_learned_potential": {"lattice_angstrom": [[9.228, 5.328, 0.0], [-9.228, 5.328, 0.0], [0.0, 0.0, 45.513]], "sites_fractional": [["Si", 0.0046, 0.5065, 0.6019], ["Si", 0.1636, 0.8296, 0.6004], ["Si", 0.9906, 0.0011, 0.6032], ["Si", 0.163, 0.332, 0.6005], ["Si", 0.3381, 0.6705, 0.6041], ["Si", 0.3298, 0.1652, 0.6011], ["Si", 0.4916, 0.4996, 0.6054], ["Si", 0.6696, 0.8391, 0.6024], ["Si", 0.4971, 0.0034, 0.5998], ["Si", 0.6621, 0.3336, 0.6034], ["Si", 0.8317, 0.6673, 0.6029], ["Si", 0.8377, 0.1729, 0.6009], ["C", 0.1709, 0.6687, 0.5877], ["C", 0.3288, 0.9992, 0.5872], ["C", 0.1626, 0.1638, 0.5885], ["C", 0.3305, 0.5004, 0.5891], ["C", 0.5017, 0.8375, 0.5888], ["C", 0.4967, 0.3357, 0.5892], ["C", 0.6625, 0.6662, 0.59], ["C", 0.8312, 0.003, 0.5872], ["C", 0.6674, 0.17, 0.5886], ["C", 0.8317, 0.4997, 0.5896], ["C", 0.9973, 0.8356, 0.5891], ["C", 0.0015, 0.3394, 0.5873], ["Si", 0.1679, 0.6667, 0.5466], ["Si", 0.3321, 0.9996, 0.5461], ["Si", 0.1658, 0.1656, 0.5468], ["Si", 0.333, 0.5002, 0.5473], ["Si", 0.5004, 0.8338, 0.547], ["Si", 0.4996, 0.3347, 0.5473], ["Si", 0.6654, 0.666, 0.5477], ["Si", 0.8328, 0.0001, 0.5464], ["Si", 0.6672, 0.1675, 0.5468], ["Si", 0.8326, 0.4995, 0.5474], ["Si", 0.9992, 0.8341, 0.5471], ["Si", 0.0005, 0.335, 0.5463], ["C", 0.1667, 0.5, 0.5331], ["C", 0.3333, 0.8333, 0.5331], ["C", 0.1667, 1.0, 0.5331], ["C", 0.3333, 0.3333, 0.5331], ["C", 0.5, 0.6667, 0.5331], ["C", 0.5, 0.1667, 0.5331], ["C", 0.6667, 0.5, 0.5331], ["C", 0.8333, 0.8333, 0.5331], ["C", 0.6667, 1.0, 0.5331], ["C", 0.8333, 0.3333, 0.5331], ["C", 0.0, 0.6667, 0.5331], ["C", 0.0, 0.1667, 0.5331], ["Si", 0.1667, 0.5, 0.4915], ["Si", 0.3333, 0.8333, 0.4915], ["Si", 0.1667, 1.0, 0.4915], ["Si", 0.3333, 0.3333, 0.4915], ["Si", 0.5, 0.6667, 0.4915], ["Si", 0.5, 0.1667, 0.4915], ["Si", 0.6667, 0.5, 0.4915], ["Si", 0.8333, 0.8333, 0.4915], ["Si", 0.6667, 1.0, 0.4915], ["Si", 0.8333, 0.3333, 0.4915], ["Si", 0.0, 0.6667, 0.4915], ["Si", 0.0, 0.1667, 0.4915], ["C", 0.1667, 0.6667, 0.4776], ["C", 0.3333, 0.0, 0.4776], ["C", 0.1667, 0.1667, 0.4776], ["C", 0.3333, 0.5, 0.4776], ["C", 0.5, 0.8333, 0.4776], ["C", 0.5, 0.3333, 0.4776], ["C", 0.6667, 0.6667, 0.4776], ["C", 0.8333, 0.0, 0.4776], ["C", 0.6667, 0.1667, 0.4776], ["C", 0.8333, 0.5, 0.4776], ["C", 0.0, 0.8333, 0.4776], ["C", 0.0, 0.3333, 0.4776], ["Si", 0.1667, 0.6667, 0.4361], ["Si", 0.3333, 0.0, 0.4361], ["Si", 0.1667, 0.1667, 0.4361], ["Si", 0.3333, 0.5, 0.4361], ["Si", 0.5, 0.8333, 0.4361], ["Si", 0.5, 0.3333, 0.4361], ["Si", 0.6667, 0.6667, 0.4361], ["Si", 0.8333, 0.0, 0.4361], ["Si", 0.6667, 0.1667, 0.4361], ["Si", 0.8333, 0.5, 0.4361], ["Si", 0.0, 0.8333, 0.4361], ["Si", 0.0, 0.3333, 0.4361], ["C", 1.0, 0.5, 0.4224], ["C", 0.1667, 0.8333, 0.4224], ["C", 0.0, 0.0, 0.4224], ["C", 0.1667, 0.3333, 0.4224], ["C", 0.3333, 0.6667, 0.4224], ["C", 0.3333, 0.1667, 0.4224], ["C", 0.5, 0.5, 0.4224], ["C", 0.6667, 0.8333, 0.4224], ["C", 0.5, 1.0, 0.4224], ["C", 0.6667, 0.3333, 0.4224], ["C", 0.8333, 0.6667, 0.4224], ["C", 0.8333, 0.1667, 0.4224], ["Si", 1.0, 0.5, 0.3808], ["Si", 0.1667, 0.8333, 0.3808], ["Si", 0.0, 0.0, 0.3808], ["Si", 0.1667, 0.3333, 0.3808], ["Si", 0.3333, 0.6667, 0.3808], ["Si", 0.3333, 0.1667, 0.3808], ["Si", 0.5, 0.5, 0.3808], ["Si", 0.6667, 0.8333, 0.3808], ["Si", 0.5, 1.0, 0.3808], ["Si", 0.6667, 0.3333, 0.3808], ["Si", 0.8333, 0.6667, 0.3808], ["Si", 0.8333, 0.1667, 0.3808], ["C", 0.1667, 0.6667, 0.367], ["C", 0.3333, 0.0, 0.367], ["C", 0.1667, 0.1667, 0.367], ["C", 0.3333, 0.5, 0.367], ["C", 0.5, 0.8333, 0.367], ["C", 0.5, 0.3333, 0.367], ["C", 0.6667, 0.6667, 0.367], ["C", 0.8333, 0.0, 0.367], ["C", 0.6667, 0.1667, 0.367], ["C", 0.8333, 0.5, 0.367], ["C", 0.0, 0.8333, 0.367], ["C", 0.0, 0.3333, 0.367], ["H", 0.1667, 0.6667, 0.3435], ["H", 0.3333, 0.0, 0.3435], ["H", 0.1667, 0.1667, 0.3435], ["H", 0.3333, 0.5, 0.3435], ["H", 0.5, 0.8333, 0.3435], ["H", 0.5, 0.3333, 0.3435], ["H", 0.6667, 0.6667, 0.3435], ["H", 0.8333, 0.0, 0.3435], ["H", 0.6667, 0.1667, 0.3435], ["H", 0.8333, 0.5, 0.3435], ["H", 0.0, 0.8333, 0.3435], ["H", 0.0, 0.3333, 0.3435], ["Si", 0.0027, 0.5018, 0.9977], ["Si", 0.1711, 0.8346, 0.9993], ["Si", 0.0047, 0.0011, 0.0011], ["Si", 0.1612, 0.3327, 0.001], ["Si", 0.3346, 0.6631, 0.9997], ["Si", 0.3276, 0.1688, 0.9996], ["Si", 0.502, 0.4977, 0.0009], ["Si", 0.6658, 0.8353, 0.9996], ["Si", 0.4993, 0.001, 0.999], ["Si", 0.6631, 0.3299, 0.9992], ["Si", 0.839, 0.6767, 0.0028], ["Si", 0.8297, 0.1658, 0.999], ["C", 0.1679, 0.6658, 0.0124], ["C", 0.3327, 0.002, 0.0131], ["C", 0.164, 0.1682, 0.0148], ["C", 0.3331, 0.4975, 0.0139], ["C", 0.4989, 0.8333, 0.0138], ["C", 0.4986, 0.3308, 0.0141], ["C", 0.6674, 0.6689, 0.014], ["C", 0.8343, 0.9996, 0.0127], ["C", 0.6655, 0.1662, 0.0137], ["C", 0.8345, 0.5024, 0.0115], ["C", 0.0067, 0.8365, 0.0151], ["C", 0.9957, 0.3348, 0.0134], ["Si", 0.1669, 0.6663, 0.0548], ["Si", 0.3333, 0.0004, 0.0549], ["Si", 0.1663, 0.1669, 0.0557], ["Si", 0.3334, 0.4996, 0.0554], ["Si", 0.4999, 0.8335, 0.0551], ["Si", 0.4995, 0.3323, 0.0553], ["Si", 0.6664, 0.6673, 0.0556], ["Si", 0.8332, 1.0, 0.0549], ["Si", 0.6662, 0.1664, 0.055], ["Si", 0.8338, 0.4998, 0.0547], ["Si", 0.0019, 0.8344, 0.056], ["Si", 0.9989, 0.3339, 0.055], ["C", 0.1667, 0.5, 0.069], ["C", 0.3333, 0.8333, 0.069], ["C", 0.1667, 1.0, 0.069], ["C", 0.3333, 0.3333, 0.069], ["C", 0.5, 0.6667, 0.069], ["C", 0.5, 0.1667, 0.069], ["C", 0.6667, 0.5, 0.069], ["C", 0.8333, 0.8333, 0.069], ["C", 0.6667, 1.0, 0.069], ["C", 0.8333, 0.3333, 0.069], ["C", 0.0, 0.6667, 0.069], ["C", 0.0, 0.1667, 0.069], ["Si", 0.1667, 0.5, 0.1106], ["Si", 0.3333, 0.8333, 0.1106], ["Si", 0.1667, 1.0, 0.1106], ["Si", 0.3333, 0.3333, 0.1106], ["Si", 0.5, 0.6667, 0.1106], ["Si", 0.5, 0.1667, 0.1106], ["Si", 0.6667, 0.5, 0.1106], ["Si", 0.8333, 0.8333, 0.1106], ["Si", 0.6667, 1.0, 0.1106], ["Si", 0.8333, 0.3333, 0.1106], ["Si", 0.0, 0.6667, 0.1106], ["Si", 0.0, 0.1667, 0.1106], ["C", 0.1667, 0.6667, 0.1245], ["C", 0.3333, 0.0, 0.1245], ["C", 0.1667, 0.1667, 0.1245], ["C", 0.3333, 0.5, 0.1245], ["C", 0.5, 0.8333, 0.1245], ["C", 0.5, 0.3333, 0.1245], ["C", 0.6667, 0.6667, 0.1245], ["C", 0.8333, 0.0, 0.1245], ["C", 0.6667, 0.1667, 0.1245], ["C", 0.8333, 0.5, 0.1245], ["C", 0.0, 0.8333, 0.1245], ["C", 0.0, 0.3333, 0.1245], ["Si", 0.1667, 0.6667, 0.166], ["Si", 0.3333, 0.0, 0.166], ["Si", 0.1667, 0.1667, 0.166], ["Si", 0.3333, 0.5, 0.166], ["Si", 0.5, 0.8333, 0.166], ["Si", 0.5, 0.3333, 0.166], ["Si", 0.6667, 0.6667, 0.166], ["Si", 0.8333, 0.0, 0.166], ["Si", 0.6667, 0.1667, 0.166], ["Si", 0.8333, 0.5, 0.166], ["Si", 0.0, 0.8333, 0.166], ["Si", 0.0, 0.3333, 0.166], ["C", 1.0, 0.5, 0.1797], ["C", 0.1667, 0.8333, 0.1797], ["C", 0.0, 0.0, 0.1797], ["C", 0.1667, 0.3333, 0.1797], ["C", 0.3333, 0.6667, 0.1797], ["C", 0.3333, 0.1667, 0.1797], ["C", 0.5, 0.5, 0.1797], ["C", 0.6667, 0.8333, 0.1797], ["C", 0.5, 1.0, 0.1797], ["C", 0.6667, 0.3333, 0.1797], ["C", 0.8333, 0.6667, 0.1797], ["C", 0.8333, 0.1667, 0.1797], ["Si", 1.0, 0.5, 0.2213], ["Si", 0.1667, 0.8333, 0.2213], ["Si", 0.0, 0.0, 0.2213], ["Si", 0.1667, 0.3333, 0.2213], ["Si", 0.3333, 0.6667, 0.2213], ["Si", 0.3333, 0.1667, 0.2213], ["Si", 0.5, 0.5, 0.2213], ["Si", 0.6667, 0.8333, 0.2213], ["Si", 0.5, 1.0, 0.2213], ["Si", 0.6667, 0.3333, 0.2213], ["Si", 0.8333, 0.6667, 0.2213], ["Si", 0.8333, 0.1667, 0.2213], ["C", 0.1667, 0.6667, 0.2351], ["C", 0.3333, 0.0, 0.2351], ["C", 0.1667, 0.1667, 0.2351], ["C", 0.3333, 0.5, 0.2351], ["C", 0.5, 0.8333, 0.2351], ["C", 0.5, 0.3333, 0.2351], ["C", 0.6667, 0.6667, 0.2351], ["C", 0.8333, 0.0, 0.2351], ["C", 0.6667, 0.1667, 0.2351], ["C", 0.8333, 0.5, 0.2351], ["C", 0.0, 0.8333, 0.2351], ["C", 0.0, 0.3333, 0.2351], ["H", 0.1667, 0.6667, 0.2587], ["H", 0.3333, 0.0, 0.2587], ["H", 0.1667, 0.1667, 0.2587], ["H", 0.3333, 0.5, 0.2587], ["H", 0.5, 0.8333, 0.2587], ["H", 0.5, 0.3333, 0.2587], ["H", 0.6667, 0.6667, 0.2587], ["H", 0.8333, 0.0, 0.2587], ["H", 0.6667, 0.1667, 0.2587], ["H", 0.8333, 0.5, 0.2587], ["H", 0.0, 0.8333, 0.2587], ["H", 0.0, 0.3333, 0.2587], ["O", 0.1968, 0.4677, 0.7756], ["Y", 0.0698, 0.3002, 0.739], ["O", 0.8818, 0.3326, 0.8219], ["N", 0.103, 0.685, 0.9169], ["N", 0.6699, 0.9601, 0.7663], ["B", 0.9218, 0.8469, 0.9506], ["N", 0.729, 0.0777, 0.8165], ["B", 0.4966, 0.7459, 0.9593], ["N", 0.3215, 0.0781, 0.746], ["O", 0.1514, 0.1758, 0.9226], ["B", 0.5381, 0.9541, 0.7513], ["O", 0.136, 0.4788, 0.918], ["O", 0.0137, 0.5093, 0.9601], ["N", 0.7228, 0.3946, 0.6922], ["B", 0.7814, 0.618, 0.7422], ["B", 0.9953, 0.176, 0.6472], ["B", 0.5999, 0.7486, 0.8375], ["N", 0.0204, 0.9907, 0.9625], ["O", 0.2643, 0.0146, 0.8275], ["B", 0.8316, 0.2126, 0.8015], ["O", 0.0309, 0.556, 0.8466], ["N", 0.9349, 0.6754, 0.7937], ["Y", 0.0587, 0.9843, 0.8921], ["Y", 0.4557, 0.3265, 0.7594], ["O", 0.6884, 0.6182, 0.7227], ["N", 0.4706, 0.5042, 0.6441], ["B", 0.2999, 0.9489, 0.7597], ["Y", 0.3879, 0.6889, 0.7833], ["B", 0.0083, 0.7461, 0.7675], ["O", 0.6849, 0.8547, 0.6387], ["Y", 0.0443, 0.8791, 0.6717], ["O", 0.1476, 0.3314, 0.9655], ["Y", 0.4591, 0.1348, 0.9342], ["O", 0.8207, 0.8267, 0.6806], ["B", 0.0755, 0.6617, 0.6528], ["O", 0.1392, 0.2974, 0.6363], ["O", 0.7175, 0.4768, 0.8167], ["N", 0.6181, 0.2987, 0.6401], ["Y", 0.6985, 0.5178, 0.9356], ["O", 0.8417, 0.6724, 0.6384], ["O", 0.1504, 0.8025, 0.6367], ["N", 0.4171, 0.9248, 0.7702], ["O", 0.4988, 0.1583, 0.6782], ["O", 0.8773, 0.1932, 0.6359], ["O", 0.1115, 0.3891, 0.8423], ["O", 0.8997, 0.051, 0.7394], ["Y", 0.6929, 0.8427, 0.7212], ["Y", 0.2777, 0.2204, 0.8297], ["B", 0.1748, 0.8262, 0.933], ["O", 0.0818, 0.1087, 0.8536], ["Y", 0.1082, 0.7795, 0.828], ["N", 0.8694, 0.2656, 0.7085], ["Y", 0.6838, 0.8429, 0.9107], ["O", 0.3406, 0.1531, 0.6379], ["B", 0.8035, 0.3378, 0.7014], ["O", 0.1576, 0.8348, 0.769], ["O", 0.1695, 0.824, 0.9631], ["O", 0.855, 0.7146, 0.9665], ["O", 0.4111, 0.4754, 0.7941], ["O", 0.0546, 0.6822, 0.6806], ["O", 0.36, 0.4894, 0.8808], ["O", 0.5127, 0.4962, 0.9651], ["B", 0.9888, 0.6689, 0.8952], ["B", 0.8218, 0.0808, 0.7593], ["O", 0.0285, 0.7755, 0.8741], ["N", 0.8864, 0.2193, 0.7735], ["B", 0.6717, 0.9492, 0.7989], ["O", 0.4464, 0.8121, 0.8959], ["N", 0.967, 0.0189, 0.6416], ["O", 0.5711, 0.3313, 0.9083], ["O", 0.6538, 0.3282, 0.9634], ["B", 0.0866, 0.5574, 0.9337], ["Y", 0.5117, 0.899, 0.6725], ["Y", 0.2337, 0.6025, 0.8726], ["O", 0.4948, 0.0023, 0.9636], ["Y", 0.7101, 0.3406, 0.8745], ["O", 0.2107, 0.2511, 0.7838], ["N", 0.495, 0.6702, 0.6864], ["O", 0.9277, 0.721, 0.7416], ["Y", 0.9061, 0.1602, 0.8554], ["N", 0.3027, 0.175, 0.9621], ["O", 0.4466, 0.6566, 0.7387], ["B", 0.808, 0.9302, 0.6599], ["O", 0.7198, 0.5151, 0.7652], ["O", 0.3116, 0.7668, 0.8305], ["O", 0.2897, 0.2674, 0.7247], ["Y", 0.3295, 0.4334, 0.9353], ["O", 0.2332, 0.9525, 0.9175], ["N", 0.7607, 0.0138, 0.6806], ["B", 0.2617, 0.1205, 0.7231], ["N", 0.6419, 0.8239, 0.9607], ["B", 0.3942, 0.5976, 0.711], ["B", 0.5862, 0.3489, 0.8187], ["Y", 0.6826, 0.5865, 0.6731], ["O", 0.8801, 0.8174, 0.9219], ["O", 0.2613, 0.4742, 0.7065], ["O", 0.0243, 0.5334, 0.6378], ["Y", 0.9617, 0.2362, 0.9279], ["O", 0.5395, 0.9456, 0.7216], ["O", 0.8701, 0.2838, 0.8881], ["O", 0.518, 0.3137, 0.845], ["B", 0.8689, 0.153, 0.6901], ["N", 0.6006, 0.6961, 0.8636], ["O", 0.4798, 0.0224, 0.6358], ["Y", 0.466, 0.0171, 0.8233], ["O", 0.871, 0.0341, 0.896], ["N", 0.3548, 0.6566, 0.9613], ["N", 0.3705, 0.6862, 0.6411], ["B", 0.014, 0.4316, 0.835], ["O", 0.0146, 0.2015, 0.6797], ["O", 0.5257, 0.2486, 0.7966], ["N", 0.54, 0.0704, 0.8746], ["O", 0.5603, 0.597, 0.9118], ["O", 0.8244, 0.1635, 0.9636], ["N", 0.6024, 0.806, 0.8115], ["B", 0.4393, 0.6189, 0.6558], ["B", 0.4875, 0.9404, 0.8853], ["B", 0.1612, 0.1151, 0.9497], ["O", 0.1952, 0.0616, 0.6968], ["B", 0.505, 0.5847, 0.8836], ["O", 0.8526, 0.5536, 0.8977], ["B", 0.2675, 0.3984, 0.7855], ["B", 0.4727, 0.1508, 0.6466], ["Y", 0.2673, 0.3045, 0.6759], ["B", 0.7951, 0.5562, 0.7926], ["B", 0.6267, 0.2893, 0.6712]]}, "structure_after_r2scan": {"lattice_angstrom": [[9.228, 5.328, 0.0], [-9.228, 5.328, 0.0], [0.0, 0.0, 45.513]], "sites_fractional": [["Si", 0.005, 0.5047, 0.6017], ["Si", 0.1641, 0.8277, 0.6004], ["Si", 0.9913, 0.9998, 0.6032], ["Si", 0.1636, 0.331, 0.6005], ["Si", 0.3385, 0.6691, 0.6042], ["Si", 0.3305, 0.1644, 0.601], ["Si", 0.4921, 0.498, 0.6051], ["Si", 0.6698, 0.8378, 0.6023], ["Si", 0.4975, 0.0026, 0.6], ["Si", 0.6632, 0.3326, 0.6033], ["Si", 0.8323, 0.666, 0.6029], ["Si", 0.8383, 0.1717, 0.6011], ["C", 0.1712, 0.6673, 0.5875], ["C", 0.3291, 0.998, 0.5874], ["C", 0.1635, 0.1632, 0.5885], ["C", 0.3306, 0.4991, 0.589], ["C", 0.5019, 0.8369, 0.5889], ["C", 0.4974, 0.3344, 0.5891], ["C", 0.6633, 0.6654, 0.5899], ["C", 0.8316, 0.0019, 0.5872], ["C", 0.668, 0.1689, 0.5888], ["C", 0.8325, 0.4989, 0.5895], ["C", 0.9982, 0.8346, 0.5892], ["C", 0.0018, 0.338, 0.5873], ["Si", 0.1681, 0.6664, 0.5466], ["Si", 0.332, 0.9992, 0.5462], ["Si", 0.166, 0.1653, 0.5468], ["Si", 0.3328, 0.4999, 0.5473], ["Si", 0.5004, 0.8339, 0.5471], ["Si", 0.4997, 0.3344, 0.5473], ["Si", 0.6655, 0.6658, 0.5477], ["Si", 0.8328, 1.0, 0.5465], ["Si", 0.6675, 0.1672, 0.5469], ["Si", 0.8326, 0.4992, 0.5474], ["Si", 0.9994, 0.834, 0.5471], ["Si", 0.0006, 0.3348, 0.5464], ["C", 0.1667, 0.5, 0.5331], ["C", 0.3333, 0.8333, 0.5331], ["C", 0.1667, 1.0, 0.5331], ["C", 0.3333, 0.3333, 0.5331], ["C", 0.5, 0.6667, 0.5331], ["C", 0.5, 0.1667, 0.5331], ["C", 0.6667, 0.5, 0.5331], ["C", 0.8333, 0.8333, 0.5331], ["C", 0.6667, 1.0, 0.5331], ["C", 0.8333, 0.3333, 0.5331], ["C", 0.0, 0.6667, 0.5331], ["C", 0.0, 0.1667, 0.5331], ["Si", 0.1667, 0.5, 0.4915], ["Si", 0.3333, 0.8333, 0.4915], ["Si", 0.1667, 1.0, 0.4915], ["Si", 0.3333, 0.3333, 0.4915], ["Si", 0.5, 0.6667, 0.4915], ["Si", 0.5, 0.1667, 0.4915], ["Si", 0.6667, 0.5, 0.4915], ["Si", 0.8333, 0.8333, 0.4915], ["Si", 0.6667, 1.0, 0.4915], ["Si", 0.8333, 0.3333, 0.4915], ["Si", 0.0, 0.6667, 0.4915], ["Si", 0.0, 0.1667, 0.4915], ["C", 0.1667, 0.6667, 0.4776], ["C", 0.3333, 0.0, 0.4776], ["C", 0.1667, 0.1667, 0.4776], ["C", 0.3333, 0.5, 0.4776], ["C", 0.5, 0.8333, 0.4776], ["C", 0.5, 0.3333, 0.4776], ["C", 0.6667, 0.6667, 0.4776], ["C", 0.8333, 0.0, 0.4776], ["C", 0.6667, 0.1667, 0.4776], ["C", 0.8333, 0.5, 0.4776], ["C", 0.0, 0.8333, 0.4776], ["C", 0.0, 0.3333, 0.4776], ["Si", 0.1667, 0.6667, 0.4361], ["Si", 0.3333, 0.0, 0.4361], ["Si", 0.1667, 0.1667, 0.4361], ["Si", 0.3333, 0.5, 0.4361], ["Si", 0.5, 0.8333, 0.4361], ["Si", 0.5, 0.3333, 0.4361], ["Si", 0.6667, 0.6667, 0.4361], ["Si", 0.8333, 0.0, 0.4361], ["Si", 0.6667, 0.1667, 0.4361], ["Si", 0.8333, 0.5, 0.4361], ["Si", 0.0, 0.8333, 0.4361], ["Si", 0.0, 0.3333, 0.4361], ["C", 1.0, 0.5, 0.4224], ["C", 0.1667, 0.8333, 0.4224], ["C", 0.0, 0.0, 0.4224], ["C", 0.1667, 0.3333, 0.4224], ["C", 0.3333, 0.6667, 0.4224], ["C", 0.3333, 0.1667, 0.4224], ["C", 0.5, 0.5, 0.4224], ["C", 0.6667, 0.8333, 0.4224], ["C", 0.5, 1.0, 0.4224], ["C", 0.6667, 0.3333, 0.4224], ["C", 0.8333, 0.6667, 0.4224], ["C", 0.8333, 0.1667, 0.4224], ["Si", 1.0, 0.5, 0.3808], ["Si", 0.1667, 0.8333, 0.3808], ["Si", 0.0, 0.0, 0.3808], ["Si", 0.1667, 0.3333, 0.3808], ["Si", 0.3333, 0.6667, 0.3808], ["Si", 0.3333, 0.1667, 0.3808], ["Si", 0.5, 0.5, 0.3808], ["Si", 0.6667, 0.8333, 0.3808], ["Si", 0.5, 1.0, 0.3808], ["Si", 0.6667, 0.3333, 0.3808], ["Si", 0.8333, 0.6667, 0.3808], ["Si", 0.8333, 0.1667, 0.3808], ["C", 0.1667, 0.6667, 0.367], ["C", 0.3333, 0.0, 0.367], ["C", 0.1667, 0.1667, 0.367], ["C", 0.3333, 0.5, 0.367], ["C", 0.5, 0.8333, 0.367], ["C", 0.5, 0.3333, 0.367], ["C", 0.6667, 0.6667, 0.367], ["C", 0.8333, 0.0, 0.367], ["C", 0.6667, 0.1667, 0.367], ["C", 0.8333, 0.5, 0.367], ["C", 0.0, 0.8333, 0.367], ["C", 0.0, 0.3333, 0.367], ["H", 0.1667, 0.6667, 0.3435], ["H", 0.3333, 0.0, 0.3435], ["H", 0.1667, 0.1667, 0.3435], ["H", 0.3333, 0.5, 0.3435], ["H", 0.5, 0.8333, 0.3435], ["H", 0.5, 0.3333, 0.3435], ["H", 0.6667, 0.6667, 0.3435], ["H", 0.8333, 0.0, 0.3435], ["H", 0.6667, 0.1667, 0.3435], ["H", 0.8333, 0.5, 0.3435], ["H", 0.0, 0.8333, 0.3435], ["H", 0.0, 0.3333, 0.3435], ["Si", 0.003, 0.5008, 0.9979], ["Si", 0.1712, 0.8332, 0.9996], ["Si", 0.0051, 1.0, 0.0011], ["Si", 0.1617, 0.3317, 0.001], ["Si", 0.3348, 0.6624, 0.9997], ["Si", 0.3285, 0.168, 0.9998], ["Si", 0.5028, 0.4972, 0.0009], ["Si", 0.6659, 0.8343, 0.9994], ["Si", 0.4997, 0.0004, 0.9993], ["Si", 0.6636, 0.3293, 0.9995], ["Si", 0.839, 0.6757, 0.0028], ["Si", 0.8308, 0.1655, 0.9989], ["C", 0.1682, 0.665, 0.0126], ["C", 0.3329, 0.0011, 0.0133], ["C", 0.1645, 0.1675, 0.0149], ["C", 0.3336, 0.4968, 0.0139], ["C", 0.4994, 0.833, 0.0138], ["C", 0.4992, 0.3305, 0.0142], ["C", 0.6678, 0.6683, 0.0141], ["C", 0.8347, 0.9991, 0.0126], ["C", 0.6666, 0.1658, 0.0137], ["C", 0.8349, 0.5019, 0.0115], ["C", 0.0069, 0.8355, 0.0151], ["C", 0.9965, 0.3342, 0.0135], ["Si", 0.167, 0.666, 0.0548], ["Si", 0.3332, 0.0003, 0.0549], ["Si", 0.1662, 0.1667, 0.0557], ["Si", 0.3333, 0.4992, 0.0553], ["Si", 0.4998, 0.8333, 0.0551], ["Si", 0.4993, 0.332, 0.0553], ["Si", 0.6663, 0.6671, 0.0555], ["Si", 0.8331, 0.9996, 0.0548], ["Si", 0.6664, 0.1663, 0.055], ["Si", 0.8338, 0.4998, 0.0547], ["Si", 0.002, 0.8342, 0.056], ["Si", 0.9989, 0.3336, 0.055], ["C", 0.1667, 0.5, 0.069], ["C", 0.3333, 0.8333, 0.069], ["C", 0.1667, 1.0, 0.069], ["C", 0.3333, 0.3333, 0.069], ["C", 0.5, 0.6667, 0.069], ["C", 0.5, 0.1667, 0.069], ["C", 0.6667, 0.5, 0.069], ["C", 0.8333, 0.8333, 0.069], ["C", 0.6667, 1.0, 0.069], ["C", 0.8333, 0.3333, 0.069], ["C", 0.0, 0.6667, 0.069], ["C", 0.0, 0.1667, 0.069], ["Si", 0.1667, 0.5, 0.1106], ["Si", 0.3333, 0.8333, 0.1106], ["Si", 0.1667, 1.0, 0.1106], ["Si", 0.3333, 0.3333, 0.1106], ["Si", 0.5, 0.6667, 0.1106], ["Si", 0.5, 0.1667, 0.1106], ["Si", 0.6667, 0.5, 0.1106], ["Si", 0.8333, 0.8333, 0.1106], ["Si", 0.6667, 1.0, 0.1106], ["Si", 0.8333, 0.3333, 0.1106], ["Si", 0.0, 0.6667, 0.1106], ["Si", 0.0, 0.1667, 0.1106], ["C", 0.1667, 0.6667, 0.1245], ["C", 0.3333, 0.0, 0.1245], ["C", 0.1667, 0.1667, 0.1245], ["C", 0.3333, 0.5, 0.1245], ["C", 0.5, 0.8333, 0.1245], ["C", 0.5, 0.3333, 0.1245], ["C", 0.6667, 0.6667, 0.1245], ["C", 0.8333, 0.0, 0.1245], ["C", 0.6667, 0.1667, 0.1245], ["C", 0.8333, 0.5, 0.1245], ["C", 0.0, 0.8333, 0.1245], ["C", 0.0, 0.3333, 0.1245], ["Si", 0.1667, 0.6667, 0.166], ["Si", 0.3333, 0.0, 0.166], ["Si", 0.1667, 0.1667, 0.166], ["Si", 0.3333, 0.5, 0.166], ["Si", 0.5, 0.8333, 0.166], ["Si", 0.5, 0.3333, 0.166], ["Si", 0.6667, 0.6667, 0.166], ["Si", 0.8333, 0.0, 0.166], ["Si", 0.6667, 0.1667, 0.166], ["Si", 0.8333, 0.5, 0.166], ["Si", 0.0, 0.8333, 0.166], ["Si", 0.0, 0.3333, 0.166], ["C", 1.0, 0.5, 0.1797], ["C", 0.1667, 0.8333, 0.1797], ["C", 0.0, 0.0, 0.1797], ["C", 0.1667, 0.3333, 0.1797], ["C", 0.3333, 0.6667, 0.1797], ["C", 0.3333, 0.1667, 0.1797], ["C", 0.5, 0.5, 0.1797], ["C", 0.6667, 0.8333, 0.1797], ["C", 0.5, 1.0, 0.1797], ["C", 0.6667, 0.3333, 0.1797], ["C", 0.8333, 0.6667, 0.1797], ["C", 0.8333, 0.1667, 0.1797], ["Si", 1.0, 0.5, 0.2213], ["Si", 0.1667, 0.8333, 0.2213], ["Si", 0.0, 0.0, 0.2213], ["Si", 0.1667, 0.3333, 0.2213], ["Si", 0.3333, 0.6667, 0.2213], ["Si", 0.3333, 0.1667, 0.2213], ["Si", 0.5, 0.5, 0.2213], ["Si", 0.6667, 0.8333, 0.2213], ["Si", 0.5, 1.0, 0.2213], ["Si", 0.6667, 0.3333, 0.2213], ["Si", 0.8333, 0.6667, 0.2213], ["Si", 0.8333, 0.1667, 0.2213], ["C", 0.1667, 0.6667, 0.2351], ["C", 0.3333, 0.0, 0.2351], ["C", 0.1667, 0.1667, 0.2351], ["C", 0.3333, 0.5, 0.2351], ["C", 0.5, 0.8333, 0.2351], ["C", 0.5, 0.3333, 0.2351], ["C", 0.6667, 0.6667, 0.2351], ["C", 0.8333, 0.0, 0.2351], ["C", 0.6667, 0.1667, 0.2351], ["C", 0.8333, 0.5, 0.2351], ["C", 0.0, 0.8333, 0.2351], ["C", 0.0, 0.3333, 0.2351], ["H", 0.1667, 0.6667, 0.2587], ["H", 0.3333, 0.0, 0.2587], ["H", 0.1667, 0.1667, 0.2587], ["H", 0.3333, 0.5, 0.2587], ["H", 0.5, 0.8333, 0.2587], ["H", 0.5, 0.3333, 0.2587], ["H", 0.6667, 0.6667, 0.2587], ["H", 0.8333, 0.0, 0.2587], ["H", 0.6667, 0.1667, 0.2587], ["H", 0.8333, 0.5, 0.2587], ["H", 0.0, 0.8333, 0.2587], ["H", 0.0, 0.3333, 0.2587], ["O", 0.1996, 0.4576, 0.7743], ["Y", 0.077, 0.2949, 0.7371], ["O", 0.8936, 0.3297, 0.8207], ["N", 0.1039, 0.6835, 0.9178], ["N", 0.6768, 0.957, 0.7656], ["B", 0.9246, 0.8461, 0.9506], ["N", 0.7385, 0.0755, 0.8157], ["B", 0.4959, 0.7467, 0.9592], ["N", 0.3218, 0.0653, 0.7455], ["O", 0.1544, 0.173, 0.9223], ["B", 0.543, 0.9469, 0.751], ["O", 0.1375, 0.4772, 0.9182], ["O", 0.0143, 0.5062, 0.9605], ["N", 0.7263, 0.3938, 0.6922], ["B", 0.7842, 0.6098, 0.7423], ["B", 0.9965, 0.1736, 0.6473], ["B", 0.5967, 0.747, 0.8372], ["N", 0.0227, 0.9898, 0.9625], ["O", 0.2694, 0.0055, 0.8282], ["B", 0.8415, 0.2095, 0.8004], ["O", 0.0344, 0.5494, 0.8471], ["N", 0.9386, 0.6633, 0.7939], ["Y", 0.0635, 0.9816, 0.8918], ["Y", 0.4559, 0.3137, 0.7589], ["O", 0.6925, 0.6135, 0.7229], ["N", 0.4711, 0.5002, 0.644], ["B", 0.3027, 0.9383, 0.7596], ["Y", 0.3872, 0.6782, 0.7823], ["B", 0.0124, 0.7345, 0.7676], ["O", 0.6849, 0.8518, 0.6387], ["Y", 0.0411, 0.8701, 0.6714], ["O", 0.149, 0.3284, 0.9654], ["Y", 0.4613, 0.1342, 0.9347], ["O", 0.8206, 0.8223, 0.6804], ["B", 0.0791, 0.6576, 0.6526], ["O", 0.1407, 0.2951, 0.6365], ["O", 0.7205, 0.4668, 0.8169], ["N", 0.6198, 0.2987, 0.6402], ["Y", 0.7019, 0.5143, 0.9356], ["O", 0.8424, 0.6694, 0.6384], ["O", 0.1519, 0.7988, 0.6367], ["N", 0.4221, 0.9177, 0.7701], ["O", 0.4994, 0.1615, 0.6785], ["O", 0.8783, 0.1906, 0.6361], ["O", 0.1202, 0.3868, 0.8424], ["O", 0.9041, 0.0467, 0.7378], ["Y", 0.6961, 0.8375, 0.7205], ["Y", 0.2822, 0.2112, 0.8288], ["B", 0.1773, 0.8244, 0.9333], ["O", 0.0854, 0.1025, 0.8527], ["Y", 0.1091, 0.7718, 0.8286], ["N", 0.8683, 0.2599, 0.7085], ["Y", 0.6873, 0.841, 0.9109], ["O", 0.3415, 0.1538, 0.638], ["B", 0.8041, 0.334, 0.7016], ["O", 0.1617, 0.8227, 0.7695], ["O", 0.1705, 0.823, 0.9635], ["O", 0.8554, 0.7141, 0.9666], ["O", 0.4121, 0.4701, 0.795], ["O", 0.0589, 0.6777, 0.6805], ["O", 0.3621, 0.4839, 0.8822], ["O", 0.5152, 0.4956, 0.9651], ["B", 0.9926, 0.6652, 0.8956], ["B", 0.8285, 0.0773, 0.758], ["O", 0.0295, 0.7707, 0.8742], ["N", 0.8962, 0.2145, 0.7725], ["B", 0.6776, 0.947, 0.7982], ["O", 0.4506, 0.8115, 0.8967], ["N", 0.968, 0.0167, 0.6415], ["O", 0.5767, 0.3277, 0.9081], ["O", 0.653, 0.3258, 0.9637], ["B", 0.0884, 0.5556, 0.934], ["Y", 0.5143, 0.897, 0.6722], ["Y", 0.2412, 0.5991, 0.8723], ["O", 0.4947, 0.0008, 0.964], ["Y", 0.7153, 0.3383, 0.8741], ["O", 0.2197, 0.2443, 0.7826], ["N", 0.4984, 0.6673, 0.6861], ["O", 0.9315, 0.7103, 0.7419], ["Y", 0.9096, 0.1545, 0.8549], ["N", 0.3046, 0.175, 0.9622], ["O", 0.4501, 0.6487, 0.7385], ["B", 0.809, 0.9274, 0.6597], ["O", 0.7217, 0.5067, 0.7653], ["O", 0.3123, 0.7581, 0.8315], ["O", 0.2962, 0.2569, 0.7235], ["Y", 0.3321, 0.4297, 0.9354], ["O", 0.2362, 0.9508, 0.9178], ["N", 0.7626, 0.0105, 0.6803], ["B", 0.2649, 0.1084, 0.7223], ["N", 0.6416, 0.8234, 0.9605], ["B", 0.3999, 0.5912, 0.7106], ["B", 0.5852, 0.3437, 0.8192], ["Y", 0.682, 0.5817, 0.6727], ["O", 0.8851, 0.8165, 0.9218], ["O", 0.2687, 0.4659, 0.7059], ["O", 0.0259, 0.5294, 0.6376], ["Y", 0.9652, 0.2334, 0.9279], ["O", 0.5401, 0.9357, 0.7212], ["O", 0.8732, 0.2788, 0.8876], ["O", 0.5188, 0.3156, 0.8457], ["B", 0.8704, 0.1495, 0.69], ["N", 0.5947, 0.6919, 0.8631], ["O", 0.4814, 0.0226, 0.6362], ["Y", 0.4676, 0.0026, 0.8232], ["O", 0.8744, 0.0301, 0.8955], ["N", 0.3547, 0.655, 0.9613], ["N", 0.3715, 0.6833, 0.6412], ["B", 0.0218, 0.4276, 0.8349], ["O", 0.0167, 0.1983, 0.68], ["O", 0.5194, 0.2406, 0.7977], ["N", 0.5488, 0.0668, 0.8734], ["O", 0.5685, 0.5949, 0.9113], ["O", 0.8269, 0.1629, 0.9634], ["N", 0.5988, 0.8053, 0.8112], ["B", 0.4394, 0.6146, 0.6555], ["B", 0.4944, 0.9384, 0.885], ["B", 0.1633, 0.1132, 0.9497], ["O", 0.1969, 0.0484, 0.6963], ["B", 0.5075, 0.5804, 0.8838], ["O", 0.8568, 0.5485, 0.8979], ["B", 0.2714, 0.3909, 0.7851], ["B", 0.4744, 0.1517, 0.6468], ["Y", 0.2713, 0.2934, 0.6745], ["B", 0.7977, 0.5456, 0.7926], ["B", 0.6296, 0.2903, 0.6712]]}, "definitions": "The barrier for holes is the channel's valence edge less the insulator's, and that for electrons is the insulator's conduction edge less the channel's. By our own rule, the glass's valence edge passes over one filled level for every 20 anions, which in oxides usually puts it 0.2 to 0.7 eV under the highest, and with nitrogen can put it further. Its conduction edge passes over up to as many empty levels that are spread over fewer than ten atoms.", "run_times": ["r²SCAN and HSE06 on the channel's crystal (8 atoms): 8 s on 16 vCPUs (Intel Xeon).", "melt, quench and vibrations of the glass with PET-MAD, 6 runs (120 atoms): 2,911 to 3,081 s each on 4 vCPUs (AMD EPYC).", "r²SCAN relaxation of the glass in the DFT code, 6 runs (120 atoms): 282 to 682 s each on 16 vCPUs (Intel Xeon).", "levels of the glass in the DFT code, once with HSE06 and twice with dielectric-dependent PBE0, 6 runs (120 atoms): 299 to 639 s each on 16 vCPUs (Intel Xeon).", "melt and quench of the insulator on the channel with PET-MAD, 10 runs (294 atoms): 833 to 1,771 s each on 16 vCPUs (AMD EPYC, Intel Xeon).", "r²SCAN relaxation of the stack in the DFT code, 10 runs (390 atoms): 203 to 531 s each on 16 vCPUs (Intel Xeon)."]}